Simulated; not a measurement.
{"formula": "TiFe3C", "space_group": "Pm-3m", "property": "optical response and colour of a metal", "method": {"name": "r²SCAN", "program": "dft", "known_error": "In our tests on 21 metals, its reflectance near 633 nm missed the measured one by 4 percentage points in the median, but by 19 to 28 in copper, TiN and AuAl₂, and in an earlier test by 38 in VN."}, "notes": ["The spectrum is that of independent particles, without local fields or spin–orbit coupling. The free electrons' damping isn't calculated, but taken as 0.1 eV. The transitions between bands are smeared by 0.1 eV, and their lifetimes, which would smooth peaks and dips, are left out.", "A reflectance is a flat surface's at normal incidence, and the colour is that of its mirror reflection in daylight. They and ε are means over polarisations. The film is free-standing and has that mean ε, and the sunlight is AM1.5G. The sphere is far smaller than the wavelength, and a value for a range is a mean over photon energy.", "These are the figures of the magnetic order that is given, and can change much with that order. The plasma energy and colour can be far off if the moments are false. Its magnetic order, with its orbitals, has less symmetry than the structure, and so adds to any difference between polarisations. Domains, or warmth, would average that part out.", "The lowest plasmon is taken as the first energy at which ε₁ rises through zero with an ε₂ under 2, or under 5 if that zero is sharp. The strongest peak of energy loss can lie far higher. Over 8 eV ε₁ often grazes zero, so the plasmon can be many eV wide, and another zero could have counted. Its energy hasn't been tested against measurement.", "The remaining notes are on the crystal's structure and ground state.", "r²SCAN can give a metal moments that are too large, or that the real one lacks, and can choose the wrong order."], "caution": "The crystal's structure or ground state is in some doubt; see the notes after the results.", "structure": {"cell": {"a": 3.829}, "sites": [["Ti", "1a", 0, 0, 0], ["Fe", "3c", 0, 0.5, 0.5], ["C", "1b", 0.5, 0.5, 0.5]], "relaxed_in": "r²SCAN", "starting_structure": "a calculated one from the Alexandria database"}, "values": {"unscreened_plasma_energy_of_free_electrons_eV": 2.97, "polarisation_of_plasmon_and_onset": "in the direction in which the crystal conducts best", "lowest_plasmon_eV": 12.42, "interband_onset_eV": null, "reflectance_percent": {"450 nm": 55, "550 nm": 53, "633 nm": 53, "650 nm": 54}, "permittivity_at_633_nm": {"ε1": 6.7, "ε2": 24}, "interband_ε2": {"0.5 eV": 20, "0.75 eV": 21, "1 eV": 21, "1.25 eV": 24, "1.5 eV": 28, "2 eV": 24, "3 eV": 18, "5 eV": 11}, "colour_CIELAB": {"L*": 78, "a*": 0, "b*": -2, "C*": 2}, "sunlight_absorbed_by_an_opaque_piece_percent": 47, "daylight_through_a_10_nm_film_percent": 18, "width_of_hyperbolic_range_eV": null, "absorption_of_a_small_sphere_in_water_um2_per_um3": {"400 to 700 nm": 11, "700 to 1350 nm": 3.3}, "mean_interband_ε2_from_800_to_2500_nm": 23}, "ground_state": {"method": "r²SCAN", "program": "dft", "energy_above_hull_meV_per_atom": 348, "magnetic_order": "ferrimagnetic"}, "notes_on_the_results": {"notes": ["The free electrons' plasma energy is 2.97 eV (3.3 along a, 2.8 along c and 2.8 along b). The plasmon is given for light polarised in the direction in which the crystal conducts best. That polarisation's ε₁ first rises through zero at 0.59 eV, but with an ε₂ of 22 that is too damped to count as a plasmon. The lowest zero that is sharp, or has little loss, is the plasmon at 12.42 eV.", "Up to 8 eV, the mean ε₂ of the transitions between bands has a local peak of 29 at 1.6 eV. For light polarised in the direction in which the crystal conducts best, the ε₂ of the transitions between bands is already over 1 at 0.3 eV, the lowest energy that is looked at, so no onset is given. A clear window, in which it stays under 1 just above the plasmon, is looked for only where the plasmon lies under 5 eV.", "The absorption of a small sphere of it in water has no strong, clear peak between 0.5 and 5 eV, but rises to 48 μm² per μm³ by 5 eV. The sphere's plasmon needs ε₁ near −3.5 and a small ε₂.", "From 4.29 eV to 5.05 eV, ε₁ is negative for one polarisation and positive for another, and that is the widest of several such stretches. But to count as hyperbolic it has to be larger in size than ε₂ in both, and no such range is 0.05 eV wide. Within that stretch it comes nearest at 4.64 eV, where ε is −1.5 + 9.5i along b and 3.1 + 8.5i along a.", "The order of its spins splits polarisations that the structure makes alike, so its contrast between polarisations and any hyperbolic range may owe something to that order, and aren't given as values.", "The remaining notes are on the crystal's structure and ground state.", "A non-collinear magnetic order, of which none was calculated, is likely to be lower.", "In its magnetic order, a distortion strains the crystal by up to 0.5%, which is averaged out in the structure that is given."]}, "run_times": {"this_property": ["r²SCAN single point with independent-particle optics (5 atoms, 1,458 k-points, 74 bands, k·p interpolation between the k-points, spin-polarised): 2.6 min on 4 vCPUs (Intel Xeon)."]}}